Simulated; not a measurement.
{"formula": "PaIrAl", "space_group": "P-62m", "property": "relaxed structure and formation energy", "method": {"name": "r²SCAN", "program": "dft", "known_error": "On compounds of Pa to Cm in our tests, with or without rVV10, it missed over 50 measured formation enthalpies by 0.07 to 0.08 eV per atom and 147 volumes by 2.2% on average. Its competing phases and elements may have used any of our builds. Put on one zero, their energies agreed within 0.13 meV per atom in nine of ten, but about one magnetic run in fifty ended in another state."}, "notes": ["A learned potential took the relaxation's first steps, and DFT finished it. No distortion of lower symmetry was looked for, except any that an order of spins or orbitals brings, so the crystal may be unstable against one.", "The values with spin–orbit coupling rest on a further run, with no atom moved. All the others leave it out. With Pa to Cm we haven't tested the coupling's effect on the formation energy against measurement, and it can differ much between functionals and between programs.", "The hull is built from a list of measured and predicted phases of these elements, in the same method. Most of those were relaxed by a learned potential and then loosely by DFT, which in a few left the potential's cell as it was.", "In our tests the cohesive energies of 22 transition metals missed by 0.4 eV per atom on average, and a compound carries its elements' errors in proportion.", "In our tests the cohesive energies of Th to Cm missed by up to 1 eV per atom.", "The states at the Fermi level are averaged over about 0.1 eV.", "A label such as Ir1 counts that element's sites, in the structure's order.", "Our list of phases has no other structure of this formula, so none was compared.", "Few compounds of Pa have been made, so a missing competing phase is likelier than usual.", "Protactinium has no stable isotope, so this crystal is radioactive.", "DFT can miss strong correlation in the 5f bands of protactinium, so the real states at the Fermi level may be quite different."], "structure": {"cell": {"a": 7.029, "c": 4.045}, "sites": [["Pa", "3f", 0.4194, 0, 0], ["Ir", "1a", 0, 0, 0], ["Ir", "2d", "1/3", "2/3", 0.5], ["Al", "3g", 0.7647, 0, 0.5]], "relaxed_in": "r²SCAN", "before_relaxation": {"source": "a calculated one from the Alexandria database", "space_group": "P-62m", "cell": {"a": 7.039, "c": 4.072}, "sites": [["Pa", "3f", 0.4187, 0, 0], ["Ir", "1a", 0, 0, 0], ["Ir", "2d", "1/3", "2/3", 0.5], ["Al", "3g", 0.7631, 0, 0.5]]}}, "values": {"formation_energy_eV_per_atom": -0.959, "energy_above_hull_meV_per_atom": 0, "cohesive_energy_eV_per_atom": 6.66, "band_gap_eV": 0.0, "states_at_fermi_level_per_eV_per_atom": 0.49, "unenhanced_sommerfeld_coefficient_mJ_per_K2_per_mol_of_atoms": 1.16, "density_g_per_cm3": 12.96, "volume_Å3_per_atom": 19.23, "magnetic_order": "none", "formation_energy_with_spin_orbit_eV_per_atom": -1.002, "band_gap_with_spin_orbit_eV": 0.0, "states_at_fermi_level_with_spin_orbit_per_eV_per_atom": 0.51, "dimensions_of_bonding": 3, "is_polar": false, "nearest_neighbours_Å": {"Ir–Al": 2.61, "Pa–Ir": 2.92}, "neighbours": {"Pa": "5 Ir (4 at 2.92 and 1 at 2.95 Å), 6 Al (2 at 3.16 and 4 at 3.26 Å) and 4 Pa at 3.65 Å", "Ir1": "6 Al at 2.61 Å and 3 Pa at 2.95 Å", "Ir2": "3 Al at 2.75 Å and 6 Pa at 2.92 Å", "Al": "4 Ir (2 at 2.61 and 2 at 2.75 Å), 2 Al at 2.87 Å and 6 Pa (2 at 3.16 and 4 at 3.26 Å)"}, "lowest_mixture_of_other_formulas": [{"formula": "Pa2Ir3Al9", "space_group": "Cmcm", "share_of_atoms": 0.504, "formation_energy_eV_per_atom": -0.78, "structure_is_by_analogy": true}, {"formula": "PaIr", "space_group": "Cmcm", "share_of_atoms": 0.451, "formation_energy_eV_per_atom": -0.969, "structure_is_by_analogy": true}, {"formula": "Pa4Al", "space_group": "I4/m", "share_of_atoms": 0.045, "formation_energy_eV_per_atom": -0.144, "structure_is_by_analogy": true}], "energy_above_that_mixture_meV_per_atom": -123}, "notes_on_the_results": {"notes": ["The formation energy is relative to tetragonal Pa, fcc Ir and fcc Al.", "The relaxed crystal is itself among the listed phases, one built by analogy.", "No lower state came from starting with parallel or opposed spins."]}, "run_times": {"relaxation_and_ground_state": ["The learned potential PET-MAD, first guess at the structure, which DFT may not use (9 atoms): 12 s on 4 vCPUs (AMD EPYC).", "r²SCAN single point, 11 runs: from 13 s (9 atoms, 225 k-points, light settings) to 58 s (18 atoms, 5×5×5 k-mesh, spin-polarised, light settings) on 4 vCPUs (Intel Xeon), summing to 5.0 min.", "r²SCAN single point, 3 runs (18 atoms, spin-polarised, light settings): from 38 s to 50 s (both of those: 180 k-points) on 16 vCPUs (Intel Xeon), summing to 2.2 min.", "r²SCAN relaxation (9 atoms, 243 k-points, 5 steps): 41 s on 4 vCPUs (Intel Xeon).", "r²SCAN single point with band energies (9 atoms, 360 k-points, bands at 134 k-points): 12 s on 16 vCPUs (Intel Xeon).", "r²SCAN single point with density of states (9 atoms, 112 k-points, 896-point k-mesh for the density of states): 29 s on 4 vCPUs (Intel Xeon).", "r²SCAN+SOC single point with density of states (9 atoms, 112 k-points, 896-point k-mesh for the density of states): 33 s on 16 vCPUs (Intel Xeon).", "Together these used 73 vCPU-minutes."]}}